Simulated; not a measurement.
{"formula": "LiSrFeF6", "space_group": "P2_1/c", "property": "band gap and magnetic moments under pressure", "method": {"name": "r²SCAN+U (U = 2.5 eV on Fe), from cells of slightly less and more volume with the shape and atoms relaxed, at 0 K", "program": "dft", "known_error": "In our tests of r²SCAN on nine mostly stiff crystals without moments, the gap's dE/d ln V was on average 1.0 eV from the measured one and its dE/dP 7 meV per GPa, though a soft crystal's error per GPa can be many times that, and those tests say nothing of a magnet's slopes."}, "notes": ["The remaining notes are on the crystal's structure and ground state.", "In our tests on five chlorides and bromides, the gap in r²SCAN with a U was up to 1.5 eV too narrow. We have tested no fluoride, whose gap may be several eV too narrow.", "r²SCAN+U can choose the wrong magnetic order, or give one to a crystal that really has none."], "caution": "Some of these results are doubtful; see the notes after them.", "values": {"gap_slope_with_pressure_meV_per_GPa": -1.4, "gap_slope_with_log_volume_eV": 0.08, "least_direct_gap_slope_with_log_volume_eV": 0.08, "log_moment_slope_with_log_volume": 0.0, "hydrostatic_bulk_modulus_GPa": 56.9}, "structure": {"cell": {"a": 5.306, "b": 8.696, "c": 10.228, "beta": 92.68}, "sites": [["Li", "4e", 0.2039, 0.0814, 0.2598], ["Sr", "4e", 0.2504, 0.7005, 0.5029], ["Fe", "4e", 0.2932, 0.0828, 0.7399], ["F", "4e", 0.0247, 0.0406, 0.8632], ["F", "4e", 0.11, 0.2331, 0.6393], ["F", "4e", 0.1293, 0.5861, 0.148], ["F", "4e", 0.3834, 0.2421, 0.3519], ["F", "4e", 0.4053, 0.5939, 0.8566], ["F", "4e", 0.5125, 0.5371, 0.363]], "relaxed_in": "r²SCAN+U (U = 2.5 eV on Fe)", "starting_structure": "a calculated one from the Materials Project"}, "ground_state": {"method": "r²SCAN+U", "program": "dft", "energy_above_hull_meV_per_atom": 0, "band_gap_eV": 4.03, "magnetic_order": "antiferromagnetic", "kind_of_order_is_decided_in_this_method": false}, "notes_on_the_results": {"notes": ["With 2% less and more volume (steps of 0.02 in ln V), and the shape and atoms relaxed, in the same magnetic order, the pressure changes by +1.20 and −1.08 GPa, which is a bulk modulus of 56.9 GPa. Each 1% of volume changes a by 0.22%, b by 0.34% and c by 0.44%, and the angles too.", "The r²SCAN+U gap changes by −2 meV when squeezed and by +2 meV when stretched, so dE/d ln V is 0.08 eV and dE/dP is −1.4 meV per GPa.", "The gap stays direct, so the least direct gap has nearly the same slope.", "The integral of the spin density's size, which is 0.56 μB per atom, changes by −0.01% when squeezed and by +0.01% when stretched, so d ln m/d ln V is 0.00.", "A slope of under 1 eV in the volume is within the method's error, so even its sign is unsure.", "The remaining notes are on the crystal's structure and ground state.", "The magnetic order is undecided, since the lowest states are too close to rank with confidence."]}, "run_times": {"this_property": ["r²SCAN+U relaxation in a fixed cell, 9 runs (36 atoms, 90 k-points, spin-polarised): from 96 s (1 step) to 5.0 min (4 steps) on 16 vCPUs (Intel Xeon), summing to 31 min.", "r²SCAN+U single point with band energies, 3 runs (36 atoms, 90 k-points, bands at 58 k-points, spin-polarised): 1.9 to 3.9 min each on 16 vCPUs (Intel Xeon), summing to 8.8 min.", "Together these used 11 vCPU-hours."]}}